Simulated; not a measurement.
{"formula": "Sc12Co6Sn", "space_group": "Im-3", "property": "relaxed structure and formation energy", "method": {"name": "r²SCAN", "program": "dft", "known_error": "On magnetic metals in our tests, it missed measured formation enthalpies by 0.08 eV per atom and volumes by 2% on average. Its competing phases and elements may have used any of our builds. Put on one zero, their energies agreed within 0.13 meV per atom in nine of ten, but about one magnetic run in fifty ended in another state."}, "notes": ["A learned potential took the relaxation's first steps, and DFT finished it. No distortion of lower symmetry was looked for, except any that an order of spins or orbitals brings, so the crystal may be unstable against one.", "The values with spin–orbit coupling rest on a further run, with no atom moved and the spins started along c. All the others leave it out.", "The hull is built from a list of measured and predicted phases of these elements, in the same method. Most of those were relaxed by a learned potential and then loosely by DFT, which in a few left the potential's cell as it was.", "In our tests the cohesive energies of 22 transition metals missed by 0.4 eV per atom on average, and a compound carries its elements' errors in proportion.", "The states at the Fermi level are averaged over about 0.1 eV.", "The formation energy is relative to hcp Sc (ferromagnetic in r²SCAN, unlike the real metal; the moments lower that metal by about 40 meV per Sc atom), ferromagnetic fcc Co (lower in r²SCAN than its usual form) and grey Sn.", "Our list of phases has no other structure of this formula, so none was compared.", "r²SCAN puts the magnetic metals Cr, Fe and Co too low in energy beside many of their compounds, so one that has been made can seem unstable, most of all where that element is among its competing phases. In our tests, the formation energies of CoSb, Co₂P, Zr₂Co, HfCo₂, FeGe, FeSi and Cr₃Si lay about 0.1 to 0.2 eV per atom above measured ones, but those of Pt's alloys with Cr or Fe (CrPt₃, FePt, FePt₃ and Fe₃Pt) lay about as far below. r²SCAN puts grey tin, the reference for Sn, about 0.1 eV per atom too far below white tin, the metal (against the real difference in Mehl et al., arXiv:2010.07168). So a metal's formation energy can be about 0.1 eV too high for each Sn atom, as our fit to measured intermetallics also finds, with a wide scatter. That changes its energy above the hull only where elemental Sn is a competing phase.", "r²SCAN can give a metal moments that are too large, or that the real one lacks, and can choose the wrong order."], "values": {"formation_energy_eV_per_atom": -0.262, "energy_above_hull_meV_per_atom": 37, "cohesive_energy_eV_per_atom": 4.47, "band_gap_eV": 0.0, "states_at_fermi_level_per_eV_per_atom": 0.41, "unenhanced_sommerfeld_coefficient_mJ_per_K2_per_mol_of_atoms": 0.96, "density_g_per_cm3": 4.64, "volume_Å3_per_atom": 19.07, "magnetic_order": "ferrimagnetic", "kind_of_order_is_decided_in_this_method": true, "net_moment_μB_per_formula_unit": 0.47, "formation_energy_with_spin_orbit_eV_per_atom": -0.262, "band_gap_with_spin_orbit_eV": 0.0, "states_at_fermi_level_with_spin_orbit_per_eV_per_atom": 0.4, "dimensions_of_bonding": 3, "is_polar": false, "nearest_neighbours_Å": {"Co–Co": 2.13, "Sc–Co": 2.46, "Sc–Sn": 3.21}, "neighbours": {"Sc": "4 Co (1 at 2.46, 2 at 2.76 and 1 at 3.15 Å), 1 Sn at 3.21 Å and 10 Sc at 3.27 to 3.65 Å", "Co": "1 Co at 2.13 Å and 8 Sc (2 at 2.46, 4 at 2.76 and 2 at 3.15 Å)", "Sn": "12 Sc at 3.21 Å [icosahedron]"}, "lowest_mixture_of_other_formulas": [{"formula": "Sc12Co5Sn", "space_group": "Immm", "share_of_atoms": 0.77, "formation_energy_eV_per_atom": -0.285, "structure_is_from": "Alexandria"}, {"formula": "ScCo", "space_group": "Pm-3m", "share_of_atoms": 0.204, "formation_energy_eV_per_atom": -0.295, "structure_is_from": "the Materials Project"}, {"formula": "Sc5Sn3", "space_group": "P6_3/mcm", "share_of_atoms": 0.026, "formation_energy_eV_per_atom": -0.753, "structure_is_from": "the Materials Project"}], "energy_above_that_mixture_meV_per_atom": 37}, "structure": {"cell": {"a": 8.982}, "sites": [["Sc", "24g", 0, 0.198, 0.2969], ["Co", "12e", 0.1186, 0, 0.5], ["Sn", "2a", 0, 0, 0]], "relaxed_in": "r²SCAN", "before_relaxation": {"source": "a calculated one from the Alexandria database", "space_group": "Im-3", "cell": {"a": 8.989}, "sites": [["Sc", "24g", 0, 0.1988, 0.297], ["Co", "12e", 0.1199, 0, 0.5], ["Sn", "2a", 0, 0, 0]]}}, "notes_on_the_results": {"notes": ["The relaxed crystal is itself among the listed phases, one from Alexandria."]}, "run_times": {"relaxation_and_ground_state": ["The learned potential PET-OMat, first guess at the structure, which DFT may not use (19 atoms): 13 s on 4 vCPUs (AMD EPYC).", "r²SCAN single point, 5 runs (19 atoms): from 10 s (5×5×5 k-mesh, light settings) to 34 s (108 k-points, spin-polarised, light settings) on 4 vCPUs, summing to 1.9 min.", "r²SCAN single point, 7 runs (spin-polarised): from 14 s (19 atoms, 256 k-points) to 1.7 min (38 atoms, 128 k-points) on 16 vCPUs, summing to 5.0 min.", "r²SCAN relaxation, 6 runs: from 12 s (19 atoms, 4×4×4 k-mesh, spin-polarised, 5 steps) to 87 s (38 atoms, 54 k-points, spin-polarised, 5 steps) on 16 vCPUs, summing to 4.2 min.", "r²SCAN single point with band energies, 2 runs (19 atoms, 256 k-points, spin-polarised): 36 s (bands at 59 k-points) and 46 s (bands at 54 k-points) on 16 vCPUs (AMD EPYC).", "r²SCAN single point with density of states (19 atoms, 4×4×4 k-mesh, 8×8×8 k-mesh for the density of states, spin-polarised): 23 s on 16 vCPUs (AMD EPYC).", "r²SCAN+SOC single point with density of states (19 atoms, 4×4×4 k-mesh, 8×8×8 k-mesh for the density of states): 2.0 min on 16 vCPUs (AMD EPYC).", "Together these used 3.6 vCPU-hours."]}}